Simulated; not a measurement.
{"formula": "OsS2", "space_group": "Pa-3", "property": "an insulator's gap by self-consistent GW, the same whatever the starting functional", "method": {"name": "QSGW, starting from the crystal as relaxed in r²SCAN", "program": "VASP 6.6.1; our DFT code", "as_run": ["QSGW, by VASP on top of our DFT code's G₀W₀, on the structure that r²SCAN relaxed in our DFT code, without spin–orbit coupling or phonons. Starting from HSE06, the levels and orbitals are iterated in both G and the screening."], "by_quantity": ["band gap, least direct gap: QSGW"], "in_general": "Quasiparticle self-consistent GW iterates the levels and orbitals until they reproduce themselves, so it doesn't depend on the starting functional. Its screening lacks the attraction between electrons and holes and is too weak, so its gaps were 0.55 eV wider than measured ones on average over 154 crystals (Großmann and colleagues, 2025). Spin–orbit coupling and phonons, which both narrow gaps, are left out. Our DFT code calculates the first step and VASP the further cycles. Our own scripts extrapolate the first step in plane waves and k-points, add the cycles' change, corrected for their coarse mesh, and interpolate onto denser bands."}, "notes": ["QSGW, by VASP on top of our DFT code's G₀W₀, on the structure that r²SCAN relaxed in our DFT code, without spin–orbit coupling or phonons. Starting from HSE06, the levels and orbitals are iterated in both G and the screening."], "structure": {"cell": {"a": 5.638}, "sites": [["Os", "4a", 0, 0, 0], ["S", "8c", 0.385, 0.385, 0.385]], "relaxed_in": "r²SCAN", "starting_structure": "a measured one from the Crystallography Open Database"}, "values": {"band_gap_by_QSGW_in_eV": 0.97, "least_direct_gap_by_QSGW_in_eV": 1.41}, "notes_on_the_results": {"notes": ["Band gap by QSGW: 0.97 eV, indirect, from a point near k = (0.45, 0, 0) to Γ. The least direct gap is 1.41 eV, at Γ. Here k is in the reciprocal axes of the conventional cell.", "Between the two edge states HSE06 gives a gap of 0.77 eV, one step of GW from it gives 0.72 and QSGW gives 0.97.", "Spin–orbit coupling narrows r²SCAN's gap by 0.07 eV, which isn't included."], "on_the_method": {"caveats": ["The numerical error is about ±0.22 eV, its largest part from the wide broadening with which the cycles were run."], "uncertainty_of_the_calculation": {"band gap": "0.22 eV"}}}, "run_times": {"this_calculation": ["Our DFT code, G₀W₀@HSE06 quasiparticle energies with their ground state, 2 runs (12 atoms, 463 bands, 100 eV screening cutoff): 76 s (4 k-points) and 7.0 min (32 k-points) on 4 vCPUs (Intel Xeon).", "Our DFT code, G₀W₀@HSE06 quasiparticle energies with their ground state, 4 runs (12 atoms): from 60 s (4 k-points, 494 bands, 105 eV screening cutoff) to 25 min (4 k-points, 1,762 bands, 260 eV screening cutoff) on 16 vCPUs (Intel Xeon), summing to 32 min.", "Our DFT code, r²SCAN single point with band energies, 4 runs (12 atoms): from 3 s (128 k-points, bands at 1 k-point) to 5 s (5×5×5 k-mesh, bands at 8 k-points) on 4 vCPUs, summing to 17 s.", "Our DFT code, r²SCAN+SOC single point with band energies (12 atoms, 5×5×5 k-mesh, with a search for the band edges over many further k-points): 6 s on one H100 GPU.", "Our DFT code, r²SCAN+SOC single point with band energies (12 atoms, 5×5×5 k-mesh, bands at 8 k-points): 11 s on 16 vCPUs (AMD EPYC)."]}}